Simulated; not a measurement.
{"formula": "Ba8PtAu4", "space_group": "R-3m", "property": "plasma frequency and Fermi velocity", "method": {"name": "r²SCAN", "program": "The DFT code and BoltzTraP2 26.3.1", "known_error": "In our tests on 28 metals, its plasma frequencies missed the measured ones by 13% in the median and were mostly too high, most of all in the magnets Fe and FeSn, at 1.7 and 2.6 times the measured."}, "notes": ["BoltzTraP2 interpolated the bands from 2045 irreducible k-points. The sums over the Fermi surface are at 300 K, without spin–orbit coupling. The plasma frequency is Drude's, unscreened. All electrons are taken to have one mean free path λ, which isn't calculated. Correlations that make electrons heavier are left out."], "structure": {"cell": {"a": 9.374, "c": 22.762}, "sites": [["Ba", "6c", 0, 0, 0.2438], ["Ba", "18h", 0.1589, 0.8411, 0.0828], ["Pt", "3a", 0, 0, 0], ["Au", "3b", 0, 0, 0.5], ["Au", "9d", 0.5, 0, 0.5]], "relaxed_in": "r²SCAN", "starting_structure": "a calculated one from the Alexandria database"}, "values": {"plasma_frequency_eV": 1.73, "rms_fermi_velocity_1e5_m_per_s": 3.11, "resistivity_times_mean_free_path_1e-16_ohm_m2": 55.4, "lowest_plasma_frequency_eV": 1.61, "highest_plasma_frequency_eV": 1.97, "resistivity_times_mean_free_path_along_best_axis_1e-16_ohm_m2": 47.3, "resistivity_times_mean_free_path_along_worst_axis_1e-16_ohm_m2": 60.5}, "ground_state": {"method": "r²SCAN", "program": "dft", "energy_above_hull_meV_per_atom": 22, "magnetic_order": "none"}, "notes_on_the_results": {"notes": ["The plasma frequency is 1.61 eV in the ab plane and 1.97 along c, with a root mean square of 1.73. On their own k-mesh, these sums have 0.53 states per eV and atom at the Fermi level.", "The resistivity times λ is 60.5 × 10⁻¹⁶ Ω m² in the ab plane and 47.3 along c, with a harmonic mean of 55.4."]}, "run_times": {"this_property": ["r²SCAN single point with band energies, 12 runs (13 atoms, 108 k-points): from 11 s (bands at 19 k-points) to 2.1 min (bands at 1,023 k-points) on 16 vCPUs (AMD EPYC), summing to 11 min.", "BoltzTraP2, band interpolation and Boltzmann transport, 6 runs (13 atoms, 7 bands): from 2 s (44 irreducible k-points) to 25 s (2,045 irreducible k-points) on 4 vCPUs (AMD EPYC), summing to 43 s.", "Together these used 2.9 vCPU-hours."]}}